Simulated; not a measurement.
{"formula": "MnPdTe2", "space_group": "R3m", "property": "orbital make-up of the electronic states", "method": {"name": "r²SCAN+rVV10, with Löwdin's projections of the states", "program": "our DFT code", "known_error": "In our tests on 61 crystals, our DFT code and VASP agreed within 0.05 eV on a centre and 1 point on a share nine times in ten, but another choice of orbitals often changes a share by 10 to 60% of itself, and typically moves a centre by 0.1 eV, or by 0.3 for an early metal's d and 0.7 for a metal's p."}, "notes": ["Our DFT code projects the states on free atoms' orbitals, made orthogonal by Löwdin's method, and our own script averages over energy, so counts and shares are approximate.", "A shell's centre is the mean energy of the middle 80% of its filled states, over all its element's atoms, and its marks are the means around their 10% and 90% points. Its count includes its share of the bonds, so a formally empty shell has one too.", "Energies are from the Fermi level, and states are counted down to −12 eV, or −17 for Te 5s and Te 5p. A shell may have gaps between its marks, so its centre is a mean and needn't be a level. Weight in a distant band can pull a mark far out, and the centre too.", "Densities of states are of both spins, and are converged to about 5%, except beside narrow peaks and in dips. Those at the Fermi level are averaged over about 0.1 eV, so beside a steep edge they take in its tail.", "The rest of the states lies in shells that aren't named, such as most elements' outer s, or in no orbital, as between the atoms. Most metals' empty p shells aren't projected on, so their neighbours' counts and shares take in part of that weight.", "These states are calculated without spin–orbit coupling, which would split Te 5p.", "The remaining notes are on the crystal's structure and ground state.", "r²SCAN+rVV10 can give a metal moments that are too large, or that the real one lacks, and can choose the wrong order."], "structure": {"cell": {"a": 4.12, "c": 20.916}, "sites": [["Mn", "3a", 0, 0, 0], ["Pd", "3a", 0, 0, 0.2629], ["Te", "3a", 0, 0, 0.3931], ["Te", "3a", 0, 0, 0.8723]], "relaxed_in": "r²SCAN+rVV10", "starting_structure": "a calculated one from the Alexandria database"}, "values": {"filled_shells": {"Mn 3d": {"electrons_per_atom": 5.5, "centre_eV": -3.29, "lower_mark_eV": -4.6, "upper_mark_eV": -1.4}, "Pd 4d": {"electrons_per_atom": 9.3, "centre_eV": -3.15, "lower_mark_eV": -4.7, "upper_mark_eV": -1.2}, "Te 5s": {"electrons_per_atom": 1.9, "centre_eV": -11.49, "lower_mark_eV": -12.1, "upper_mark_eV": -7.1}, "Te 5p": {"electrons_per_atom": 4.4, "centre_eV": -3.05, "lower_mark_eV": -5.0, "upper_mark_eV": -0.7}}, "states_at_the_fermi_level_per_eV_per_atom": 0.41, "mean_states_per_eV_per_atom_in_ranges_from_the_fermi_level": {"−1.5 to 0 eV": 0.69, "−0.3 to 0 eV": 0.51, "0 to 0.3 eV": 0.41, "0 to 1.5 eV": 0.5}, "shares_at_the_fermi_level_percent": {"Te 5p": 57, "Pd 4d": 22, "Mn 3d": 14, "Te 5s": 1, "the rest": 6}, "states_at_the_fermi_level_per_eV_per_atom_of_its_element": {"Mn 3d": 0.23, "Pd 4d": 0.35, "Te 5s": 0.01, "Te 5p": 0.47}}, "ground_state": {"method": "r²SCAN+rVV10", "program": "our DFT code", "energy_above_hull_meV_per_atom": 105, "magnetic_order": "ferromagnetic"}, "notes_on_the_results": {"notes": ["Within 1.5 eV of the Fermi level the density of states, per eV and atom and averaged over about 0.1 eV, is highest (1.08) at +1.40 eV. Within 1.5 eV of the Fermi level it is lowest (0.26) at +1.05 eV."]}, "run_times": {"this_property": ["Our DFT code, r²SCAN+rVV10 single point with density of states (4 atoms, 10×10×10 k-mesh, 19×19×19 k-mesh for the density of states, spin-polarised): 62 s on 16 vCPUs (AMD EPYC)."]}}